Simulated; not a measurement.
{"formula": "Mg4Zn", "space_group": "I4/m", "property": "Bader charges", "method": {"name": "r²SCAN, with Bader's analysis of the density", "program": "our DFT code", "known_error": "In our tests on over 100 crystals, our DFT code's and VASP's mean charges of an element differed by 0.01 e in the median, and by about 0.3 e at most, in perchlorates, where our DFT code's match a calculation with all the electrons."}, "notes": ["A Bader charge is not an oxidation state: in a salt it's usually smaller, and in an alloy it also counts how the atoms share the space.", "Our own script averages the atoms' charges, and gives any maximum of the density on a bond between two like atoms of a non-metal or metalloid to those atoms.", "Electrons between the atoms, as in an electride, count as an atom's unless the density has a maximum there."], "structure": {"cell": {"a": 7.904, "c": 3.292}, "sites": [["Mg", "8h", 0.2213, 0.4164, 0], ["Zn", "2a", 0, 0, 0]], "relaxed_in": "r²SCAN", "starting_structure": "a calculated one from the Alexandria database"}, "values": {"mean_charges_e": {"Mg": 0.6, "Zn": -2.42}, "mean_basin_volumes_Å3": {"Mg": 16.2, "Zn": 38.0}}, "ground_state": {"method": "r²SCAN", "program": "our DFT code", "energy_above_hull_meV_per_atom": 40, "magnetic_order": "none"}, "run_times": {"this_property": ["Our DFT code, r²SCAN single point with Bader charges (5 atoms, 1,029 k-points): 19 s on 4 vCPUs (AMD EPYC)."]}}